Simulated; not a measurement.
{"formula": "InAl2P3", "space_group": "Cc", "property": "point defect", "of": {"defect": "In vacancy"}, "method": {"name": "r²SCAN supercell at one k-point, searched from several starting structures in PBEsol, corrected for its size, and set against HSE06's band edges", "program": "VASP 6.6.1, with our DFT code for the band edges and the permittivity, and pydefect 0.10.1 for the correction", "known_error": "This sort of defect wasn't checked systematically, but donors' levels deeper than 0.1 eV were 0.4 eV from measured ones on average, and anion vacancies' 0.6 eV, and localised holes were up to 0.8 eV too deep; formation energies were 0.5 eV off for Schottky and Frenkel pairs, nearly all in halides, and a like calculation of neutral oxygen vacancies was 0.8 eV off."}, "notes": ["Charges from +1 to −3 were calculated, in a supercell of 48 atoms whose images lie 10.5 Å apart. There, at one mean-value k-point, away from Γ, VASP relaxed 39 defect structures with PBEsol, and then, with r²SCAN, the best at each charge that the defect held. A relaxation stops, often at its first step in the second functional, once it is predicted to gain under 4 meV more in the first or 8 meV in the second, and that gain is counted. One that runs out of steps may have up to 50 meV left. The size correction (after Kumagai and Oba) uses a static permittivity of 10.4 to 10.5 by axis.", "At a charge of −1 or above, the vacancy's holes can bond the anions around it in many ways. So further starting structures brought those anions together, or moved one towards the empty site. The most promising new structures, if any, were also relaxed in r²SCAN, and count where it finds them clearly lower. A still lower one isn't ruled out.", "The remaining notes are on the crystal's structure and ground state.", "The gap in r²SCAN is typically 20 to 30% too narrow, by our tests."], "caution": "Some of these results are doubtful; see the notes after them.", "values": {"host_band_gap_eV": 2.32, "stable_charges": [1, -2, -3], "further_charges_may_be_stable": true, "transition_levels": [{"charges": "+1/-2", "above_valence_band_eV": null, "below_conduction_band_eV": null}, {"charges": "-2/-3", "above_valence_band_eV": 1.73, "below_conduction_band_eV": 0.59, "kind": "hole localised at the defect"}], "formation_energy_with_fermi_level_at_valence_band_top_eV": {"+1": null, "0": null, "-1": 4.83, "-2": 6.09, "-3": 7.82}, "formation_energy_with_fermi_level_in_mid_gap_eV": null, "growth_for_these_energies": {"favours_the_defect": "most", "chemical_potentials_from_elements_at_0_K_eV": {"In": -0.76}, "in_equilibrium_with": ["elemental P", "solid InP from the Materials Project"]}, "opposite_growth": {"chemical_potentials_from_elements_at_0_K_eV": {"In": 0.0}, "in_equilibrium_with": ["elemental In"], "adds_to_formation_energy_eV": 0.76}, "unpaired_electrons": {"+1": null, "-2": 1, "-3": 0}}, "structure": {"cell": {"a": 6.87, "b": 11.917, "c": 6.865, "beta": 109.34}, "sites": [["In", "4a", 0, 0.0863, 0], ["Al", "4a", 0.0002, 0.4172, 1], ["Al", "4a", 0.0007, 0.2535, 0.5006], ["P", "4a", 0.1067, 0.4179, 0.3672], ["P", "4a", 0.1331, 0.2609, 0.869], ["P", "4a", 0.137, 0.093, 0.3906]], "relaxed_in": "r²SCAN", "starting_structure": "a calculated one from the Alexandria database"}, "ground_state": {"method": "r²SCAN", "program": "our DFT code", "energy_above_hull_meV_per_atom": 3, "magnetic_order": "none"}, "notes_on_the_results": {"notes": ["Aligned by the mean electrostatic potential, HSE06's valence-band top lies 0.29 eV below r²SCAN's, and its conduction-band bottom 0.06 eV above r²SCAN's, whose gap is 1.96 eV with the supercell's settings. Unless it is said below, a deep level stays put while those edges move, so its depth changes by that edge's shift.", "The level (+1/−2) isn't settled, since if the localised hole comes out too deep, it comes out too near the valence band. The crossing (+1/−3) doesn't depend on that, and lies 1.39 eV above the valence-band top. At the level (−2/−3) the hole is localised on a single P (one with 2 Al and 1 In neighbours). Its energy is taken from the orbital that it empties, in the distorted cell with that orbital filled, since r²SCAN would spread it out, and moves with the valence-band top from r²SCAN to HSE06. In our tests holes that spread this far over their neighbours came out 0.2 to 0.3 eV too deep in a cell of the usual size.", "At a charge of −3, its 4 nearest P (at first 2.55 Å away) move about 0.2 Å inwards. At a charge of +1, one P atom nearby moves 2.6 Å, into the empty site, and then has 3 P at 2.28 Å. At a charge of −2 the defect has the localised hole. 53% of its orbital is on one P. The P's 2 bonds to Al, of 2.32 Å, lengthen by 0.04 Å, and its bond to In, of 2.50 Å, lengthens by 0.04 Å. The P moves 0.21 Å relative to those neighbours.", "These energies put the crystal 3 meV per atom above its competing phases of other formulas, which is within the functional's error, so it is taken as level with them, which narrows the chemical potentials' range or fixes them.", "The following capture's numbers are only for information, and aren't settled, since the carrier is loosely trapped, and in GaN such a one's emission came out 0.8 eV too low. At a charge of −2 the defect can capture an electron from the conduction-band bottom, which frees 0.59 eV. The atoms then move, and give 0.27 eV to phonons, so the emission peaks at 0.32 eV. Of that relaxation, 0.06 eV is the correction for the cell's size, mostly for the ions' polarisation beyond it. The motion and its forces are only those within the cell. By the forces that set off that motion, the phonons' mean energy is 32 meV, and so the Huang–Rhys factor is 8.5. That makes the band 0.22 eV wide at half its height in the cold, and 0.30 eV at 300 K. The two states' parabolas cross 0.09 eV up, which is the classical barrier to capture without light. Any error in HSE06's gap passes into these energies. Stiff modes rule the phonons' mean energy, so the Huang–Rhys factor is a lower bound. In our tests in GaN, this method's emission peaks were 0.15 to 0.9 eV too low.", "With the Fermi level at the valence-band top, P on In's site and a distant vacancy of P together cost 0.7 eV less, so there this vacancy may turn into such a pair.", "These numbers aren't settled, and are only for information. Counted from the valence-band top, the runs put the level (+1/−2) at 1.28 eV.", "The size correction reaches 2.5 eV, so the energy at a charge of −3 is less sure. No charge more positive than +1 was calculated, though one was stable low in the gap for most such vacancies that we took further, so a level may be missing. At a charge of +1 it has in effect become P on In's site beside a vacancy of P. No barrier to that change was calculated, so a plain vacancy may persist, with other levels. Only the nearest neighbours are listed, so longer bonds may be left out.", "Separate calculations, on this crystal or similar ones, suggest that, at a charge of +1 or 0, the vacancy may have a lower structure than this search found. So the values that this is estimated to change most aren't given, and others may be off by some tenths of an eV. The other values and notes are for the structures that were found, which may persist behind a barrier that wasn't calculated."]}, "run_times": {"this_property": ["Our DFT code, r²SCAN single point (12 atoms, 36 k-points): 9 s on 4 vCPUs (Intel Xeon 6975P-C).", "Our DFT code, HSE06 single point (12 atoms, 36 k-points): 42 s on 16 vCPUs (AMD EPYC).", "Our DFT code, r²SCAN single point with band energies (12 atoms, 80 k-points, bands at 4 k-points): 13 s on 4 vCPUs (Intel Xeon Platinum 8375C).", "Our DFT code, r²SCAN DFPT Γ-point phonons, permittivity and Born charges with their ground state (12 atoms, 4×4×4 k-mesh, 6×6×6 k-mesh for the density and further k-points of its own for the field's response): 7 s on one H100 GPU.", "pydefect, finite-size charge corrections, 48 runs: 2 to 5 s each on 4 vCPUs, summing to 1.8 min.", "Its runs, timed or not, include those on the perfect crystal, and any on an element, but not those behind its hull of competing phases."]}}